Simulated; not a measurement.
{"formula": "LaCo2As2", "space_group": "I4/mmm", "property": "orbital make-up of the electronic states", "method": {"name": "r²SCAN, with Löwdin's projections of the states", "program": "our DFT code", "known_error": "In our tests on 61 crystals, our DFT code and VASP agreed within 0.05 eV on a centre and 1 point on a share nine times in ten, but another choice of orbitals often changes a share by 10 to 60% of itself, and typically moves a centre by 0.1 eV, or by 0.3 for an early metal's d and 0.7 for a metal's p."}, "notes": ["Our DFT code projects the states on free atoms' orbitals, made orthogonal by Löwdin's method, and our own script averages over energy, so counts and shares are approximate.", "A shell's centre is the mean energy of the middle 80% of its filled states, over all its element's atoms, and its marks are the means around their 10% and 90% points. Its count includes its share of the bonds, so a formally empty shell has one too.", "Energies are from the Fermi level, and states are counted down to −12 eV, or −17 for La 5d, As 4s and As 4p. A shell may have gaps between its marks, so its centre is a mean and needn't be a level. Weight in a distant band can pull a mark far out, and the centre too.", "Densities of states are of both spins, and are converged to about 5%, except beside narrow peaks and in dips. Those at the Fermi level are averaged over about 0.1 eV, so beside a steep edge they take in its tail.", "The rest of the states lies in shells that aren't named, such as most elements' outer s, or in no orbital, as between the atoms. Most metals' empty p shells aren't projected on, so their neighbours' counts and shares take in part of that weight.", "The d shell of La is wide enough to take in part of the neighbours' states, so its weight in the filled states and at the Fermi level can be too high.", "The f shell of La is empty in the free atom, so its count is mixed in from other states, and its weight in the filled states and at the Fermi level depends much on the projection.", "The remaining notes are on the crystal's structure and ground state.", "r²SCAN puts the magnetic metals Cr, Fe and Co too low in energy beside many of their compounds, so one that has been made can seem unstable, most of all where that element is among its competing phases.", "r²SCAN can give a metal moments that are too large, or that the real one lacks, and can choose the wrong order."], "caution": "The crystal's structure or ground state is in some doubt; see the notes after the results.", "values": {"filled_shells": {"La 5d": {"electrons_per_atom": 2.3, "centre_eV": null, "lower_mark_eV": null, "upper_mark_eV": -0.4}, "La 4f": {"electrons_per_atom": 0.2, "centre_eV": -1.87, "lower_mark_eV": -5.3, "upper_mark_eV": -0.2}, "Co 3d": {"electrons_per_atom": 7.9, "centre_eV": -1.98, "lower_mark_eV": -4.1, "upper_mark_eV": -0.7}, "As 4s": {"electrons_per_atom": 1.5, "centre_eV": -11.97, "lower_mark_eV": -12.8, "upper_mark_eV": -8.5}, "As 4p": {"electrons_per_atom": 3.6, "centre_eV": -4.32, "lower_mark_eV": -6.0, "upper_mark_eV": -1.9}}, "states_at_the_fermi_level_per_eV_per_atom": 0.5, "mean_states_per_eV_per_atom_in_ranges_from_the_fermi_level": {"−1.5 to 0 eV": 1.13, "−0.3 to 0 eV": 0.56, "0 to 0.3 eV": 0.47, "0 to 1.5 eV": 0.58}, "shares_at_the_fermi_level_percent": {"Co 3d": 49, "As 4p": 20, "La 5d": 17, "La 4f": 5, "As 4s": 2, "the rest": 7}, "states_at_the_fermi_level_per_eV_per_atom_of_its_element": {"La 5d": 0.44, "La 4f": 0.12, "Co 3d": 0.61, "As 4s": 0.03, "As 4p": 0.25}}, "structure": {"cell": {"a": 4.075, "c": 10.39}, "sites": [["La", "2a", 0, 0, 0], ["Co", "4d", 0, 0.5, 0.25], ["As", "4e", 0, 0, 0.359]], "relaxed_in": "r²SCAN", "starting_structure": "a calculated one from the Materials Project"}, "ground_state": {"method": "r²SCAN", "program": "our DFT code", "energy_above_hull_meV_per_atom": 59, "magnetic_order": "ferromagnetic"}, "notes_on_the_results": {"notes": ["Part of La 5d lies far down, among the s bands, which pull its lower mark down to −9.4 eV, and can pull its centre too, which comes out at −2.95 eV, so neither is given as a value.", "Within 1.5 eV of the Fermi level the density of states, per eV and atom and averaged over about 0.1 eV, is highest (1.92) at −1.15 eV. It stays above half of that from −2.12 to −0.58 eV. Within 1.5 eV of the Fermi level it is lowest (0.40) at +0.50 eV.", "The remaining notes are on the crystal's structure and ground state.", "Learned potentials relaxed some other structures of this formula and put them higher, and DFT didn't calculate them, so one may still be lower."]}, "run_times": {"this_property": ["Our DFT code, r²SCAN single point with density of states (5 atoms, 9×9×9 k-mesh, 17×17×17 k-mesh for the density of states, spin-polarised): 21 s on 16 vCPUs (AMD EPYC)."]}}